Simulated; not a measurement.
{"formula": "ZnInGaO4", "space_group": "R3m", "property": "a dopant's or impurity's charge states, levels and formation energy", "of": {"defect": "interstitial F"}, "series": ["Guests between the atoms in ZnInGaO4 (R3m)", "F between the atoms in different crystals"], "results": {"r²SCAN": {"method": {"name": "r²SCAN supercell at one k-point, searched from several starting structures in PBEsol, with more supplied afterwards, corrected for its size, and set against HSE06's band edges, with the energies of the states that are stable or nearly so from a larger supercell of 175 atoms", "program": "VASP 6.6.1 for the supercells and the alignment of the band edges, and our DFT code for the host's permittivities, gap in HSE06 and competing phases, with our own scripts for the search, the relaxations and the size correction", "known_error": "As it's run here, against 10 measured levels of interstitials (all in Si or Ge), this method was 0.08 eV off on average, or 7% of the gap (18% at worst), where guessing mid-gap is 27% off. Any that it didn't find in the gap (2) count as at its edge. That passed our mark. The tests of the method as it's run here weren't blind: the calculation, and our rules for which values count, were refined after results on those cases had been seen, though nothing was fitted to them. Formation energies were checked only for 8 interstitial 3d metals in Si, and were 0.43 eV (16%) from measured ones on average, and mostly too low.", "formation_energies": "They are VASP's, all lowered by 0.09 eV, which is our DFT code's difference from it on single points at a charge of +1, each with its own elements. That is because VASP's PAW files here are lighter."}, "values": {"host_band_gap_in_HSE06_eV": 3.03, "transition_levels": [{"charges": "+1/-1", "above_valence_band_eV": 1.56, "below_conduction_band_eV": 1.47}], "formation_energy_with_fermi_level_at_valence_band_top_eV": {"+1": 1.1, "-1": 4.23}, "formation_energy_with_fermi_level_in_mid_gap_eV": 2.62, "growth_for_these_energies": {"favours_the_defect": "most", "chemical_potentials_from_elements_at_0_K_eV": {"F": -2.84}, "in_equilibrium_with": ["the phases into which the crystal would decompose, in its place", "O₂ gas at 1000 K and 1 bar", "solid In₂O₃ from the Materials Project", "solid InOF from the Materials Project"]}, "further_charges_may_be_stable": true}, "bader_charges": {"method": "Bader's partition of r²SCAN's density in our DFT code, on VASP's structures and spins, in units of e. They are usually much smaller than formal charges.", "by_the_cell's_charge": {"+1": {"guest": -0.8, "nearest_neighbours": [{"element": "Zn", "count": 1, "mean_charge": 1.36, "in_the_perfect_crystal": 1.32}, {"element": "In", "count": 3, "mean_charge": 1.99, "in_the_perfect_crystal": 1.96}, {"element": "O", "count": 1, "mean_charge": -0.7, "in_the_perfect_crystal": -1.3}]}, "−1": {"guest": -0.81, "nearest_neighbours": [{"element": "Ga", "count": 3, "mean_charge": 2.02, "in_the_perfect_crystal": 1.99}, {"element": "O", "count": 6, "mean_charge": -1.32, "in_the_perfect_crystal": -1.33}]}}}, "second_code": {"method": "Our DFT code repeated the stable states in r²SCAN as single points on VASP's structures and spins, with its own PAW files and its own energies of the elements. It then searched each for a lower electronic state, with the spin free and the atoms held. The structures, the band edges, any change in a larger supercell and any hydrogen-like estimate are taken from the first calculation, so those aren't checked.", "levels_above_valence_band": {"(+1/−1)": {"VASP_eV": 1.56, "dft_eV": 1.61, "difference_as_percent_of_the_gap": 1.6}}, "formation_energy_from_the_elements_in_mid_gap": {"VASP_eV": -0.14, "dft_eV": -0.22, "difference_as_percent": -64.0}, "search_by_charge": {"+1": "It found no state more than 0.05 eV lower.", "−1": "It found no state more than 0.05 eV lower."}}}, "HSE06": {"method": {"name": "HSE06 supercell at one k-point, with the atoms relaxed from where r²SCAN left them after a search in PBEsol, and also from where the other hybrid did, and from the structures that were supplied afterwards, and corrected for its size, with r²SCAN's changes of energy in a larger supercell of 175 atoms", "program": "Our DFT code, after the semilocal runs in VASP 6.6.1, with our own scripts for the search, the relaxations and the size correction", "known_error": "As it's run here, against 9 measured levels of interstitials (all in Si or Ge), this method was 0.13 eV off on average, or 12% of the gap (28% at worst), where guessing mid-gap is 26% off. Any that it didn't find in the gap (2) count as at its edge. That missed our pass mark, since it lacked over a fifth of the levels. It gave no value for 1 more. The tests of the method as it's run here weren't blind: the calculation, and our rules for which values count, were refined after results on those cases had been seen, though nothing was fitted to them."}, "values": {"host_band_gap_eV": 3.06, "transition_levels": [{"charges": "+1/-1", "above_valence_band_eV": 1.74, "below_conduction_band_eV": 1.32}], "further_charges_may_be_stable": true}}, "DD-RSH-CAM": {"method": {"name": "DD-RSH-CAM supercell at one k-point, with the atoms relaxed from where r²SCAN left them after a search in PBEsol, and from the structures that were supplied afterwards, and corrected for its size, with r²SCAN's changes of energy in a larger supercell of 175 atoms", "program": "Our DFT code, after the semilocal runs in VASP 6.6.1, with our own scripts for the search, the relaxations and the size correction", "known_error": "As it's run here, against 9 measured levels of interstitials (all in Si or Ge), this method was 0.23 eV off on average, or 20% of the gap (54% at worst), and mostly too high, where guessing mid-gap is 26% off. Any that it didn't find in the gap (2) count as at its edge. That missed our pass mark, since it lacked over a fifth of the levels. It gave no value for 1 more. The tests of the method as it's run here weren't blind: the calculation, and our rules for which values count, were refined after results on those cases had been seen, though nothing was fitted to them."}, "values": {"host_band_gap_eV": 4.49, "transition_levels": [{"charges": "+1/-1", "above_valence_band_eV": 2.86, "below_conduction_band_eV": 1.63}], "further_charges_may_be_stable": true}}}, "formation_energy_from_the_elements_in_mid_gap": {"about": "The guest comes from its element at 0 K, and any atom that it replaces returns to its own, so no compound limits their chemical potentials. The Fermi level is in the middle of HSE06's gap, and each method has its own lowest charge there. The elements have r²SCAN's structures and magnetic orders in each method, but for weak moments and moves worth under 0.05 eV, and any change that r²SCAN found in a larger supercell is added in each. Unless it's noted otherwise, the r²SCAN and rev-vdW-DF2 values are VASP's, shifted by our DFT code's difference from it on single points in r²SCAN. The HSE06 value comes from the same code and supercells as its levels, with no dispersion forces. The rev-vdW-DF2 value comes from single points in VASP on r²SCAN's structures and spins, at each charge within 0.5 eV of the lowest in r²SCAN. HSE06's and rev-vdW-DF2's formation energies haven't been checked against measurements.", "r²SCAN": {"program": "VASP, shifted towards our DFT code", "charge": 1, "energy_eV": -0.22}, "HSE06": {"program": "our DFT code", "charge": 1, "energy_eV": -0.13, "by_charge_with_fermi_level_at_valence_band_top_eV": {"+1": -1.66, "−1": 1.82}}, "rev-vdW-DF2": {"program": "VASP, shifted towards our DFT code", "charge": 1, "energy_eV": -0.07}, "agreement": {"on_the_sign": "too near zero to tell", "spread_eV": 0.15, "spread_as_percent_of_the_mean_size": 107}}, "explaining_quantities": {"about": "These are for the first supercell, and the charges that came out stable, except those whose energy is only an estimate. Each functional relaxes from the last one's structure, and stops once it's predicted to gain under 8 meV more (16 in r²SCAN, after its first step), so distances may be a few hundredths of an Å off its own minimum, or still the last one's. One k-point can split bonds that should be equal, by as much as 6% for a soft centre in a narrow gap, and so a splitting of that size doesn't show a real distortion. A guest's move off its site may be false too. Orbitals are Kohn–Sham ones at the supercell's one k-point, which misses the band edges, and count from that functional's own valence-band top with no correction for the cell's charge, so they aren't transition levels. The nearest atoms needn't all be bonded.", "host_band_edges_on_r²SCAN's_structure_with_the_mean_potentials_aligned": {"r²SCAN": {"valence_band_top_eV": 0.0, "conduction_band_bottom_eV": 1.76}, "HSE06": {"valence_band_top_eV": -0.96, "conduction_band_bottom_eV": 2.07}}, "host_static_permittivity_in_r²SCAN_principal_values": [9.4, 9.4, 13.0], "r²SCAN": {"moments_and_shares": "within VASP's atomic spheres", "by_charge": {"+1": {"no_atom_moved_in_this_functional": true, "nearest_atoms_Å": {"Zn": [2.14], "In": [2.24, 2.27, 2.37], "O": [2.55]}, "largest_move_of_a_host_atom_Å": 2.42, "the_cell's_moment_μB": 0, "highest_filled_orbital": {"eV": 0.25, "percent_on_the_guest": 1}, "lowest_empty_orbital": {"eV": 2.67, "percent_on_the_guest": 1}}, "-1": {"nearest_atoms_Å": {"Ga": [2.0, 2.0, 2.01], "O": [2.25, 2.26, 2.26, 2.37, 2.37, 2.37]}, "largest_move_of_a_host_atom_Å": 0.22, "the_cell's_moment_μB": 0, "highest_filled_orbital": {"eV": 0.0, "percent_on_the_guest": 1}, "lowest_empty_orbital": {"eV": 2.85, "percent_on_the_guest": 0}}}}, "HSE06": {"moments_and_shares": "Hirshfeld's and Voronoi's, in our DFT code", "by_charge": {"+1": {"nearest_atoms_Å": {"Zn": [2.15], "In": [2.24, 2.27, 2.4], "O": [2.57]}, "largest_move_of_a_host_atom_Å": 2.45, "the_cell's_moment_μB": 0, "highest_filled_orbital": {"eV": 0.39, "percent_on_the_guest": 1}, "lowest_empty_orbital": {"eV": 4.0, "percent_on_the_guest": 2}}, "-1": {"nearest_atoms_Å": {"Ga": [1.97, 1.97, 1.98], "O": [2.23, 2.24, 2.24, 2.4, 2.4, 2.4]}, "largest_move_of_a_host_atom_Å": 0.22, "the_cell's_moment_μB": 0, "highest_filled_orbital": {"eV": 0.03, "percent_on_the_guest": 1}, "lowest_empty_orbital": {"eV": 4.17, "percent_on_the_guest": 0}}}}, "DD-RSH-CAM": {"moments_and_shares": "Hirshfeld's and Voronoi's, in our DFT code", "by_charge": {"+1": {"nearest_atoms_Å": {"Zn": [2.16], "In": [2.23, 2.26, 2.41], "O": [2.59]}, "largest_move_of_a_host_atom_Å": 2.48, "the_cell's_moment_μB": 0, "highest_filled_orbital": {"eV": 0.52, "percent_on_the_guest": 1}, "lowest_empty_orbital": {"eV": 5.48, "percent_on_the_guest": 2}}, "-1": {"nearest_atoms_Å": {"Ga": [1.93, 1.93, 1.94], "O": [2.21, 2.21, 2.21]}, "largest_move_of_a_host_atom_Å": 0.22, "the_cell's_moment_μB": 0, "highest_filled_orbital": {"eV": 0.11, "percent_on_the_guest": 1}, "lowest_empty_orbital": {"eV": 5.65, "percent_on_the_guest": 0}}}}}, "structure": {"host": {"relaxed_in": "r²SCAN", "relaxed_by": "our DFT code", "cell": {"a": 3.311, "c": 25.765}, "sites": [["Zn", "3a", 0, 0, 0], ["In", "3a", 0, 0, 0.2157], ["Ga", "3a", 0, 0, 0.4317], ["O", "3a", 0, 0, 0.0977], ["O", "3a", 0, 0, 0.3553], ["O", "3a", 0, 0, 0.5074], ["O", "3a", 0, 0, 0.9235]], "starting_structure": "a calculated one from the Materials Project"}, "defect_in_r²SCAN": {"supercell_vectors_Å": [[-4.966, -8.601, 0.0], [4.966, -8.601, 0.0], [-1.655, -4.779, 8.588]], "the_16_nearest_atoms_from_the_guest_by_charge_Å": {"+1": [["Zn", -0.07, -0.02, 2.13], ["In", 0.15, 1.87, -1.22], ["In", -1.58, -1.1, -1.2], ["In", 1.87, -1.11, -0.94], ["O", 1.34, -1.27, 1.75], ["O", -1.51, 0.83, -2.14], ["O", 0.2, -1.91, -2.05], ["O", 1.79, 0.79, -2.06], ["O", -1.45, 2.74, -0.03], ["O", 0.15, 1.85, 2.53], ["O", -3.14, -0.14, -0.03], ["O", -1.6, -1.12, 2.55], ["O", 1.78, 2.72, 0.0], ["O", -1.47, -2.94, -0.02], ["O", 3.51, -0.09, -0.01], ["O", 1.82, -3.09, -0.08]], "-1": [["Ga", -0.01, -1.86, -0.74], ["Ga", 1.6, 0.94, -0.74], ["Ga", -1.62, 0.93, -0.74], ["O", 1.79, -1.03, -0.9], ["O", -0.01, 2.08, -0.87], ["O", -1.81, -1.03, -0.87], ["O", -0.01, -2.03, 1.22], ["O", -1.76, 1.02, 1.22], ["O", 1.75, 1.02, 1.22], ["In", -0.01, 1.93, 2.21], ["In", -1.67, -0.96, 2.21], ["In", 1.65, -0.95, 2.23], ["O", -0.01, 0.01, 3.25], ["O", 1.63, 0.96, -2.72], ["O", -0.02, -1.89, -2.72], ["O", -1.66, 0.96, -2.71]]}}}, "notes": {"on all the methods": ["Charges from +1 to −1 were calculated, in a supercell of 63 atoms whose images lie 9.9 Å apart. There, at one mean-value k-point, away from Γ, VASP relaxed 79 defect structures with PBEsol, and then, with r²SCAN, the best at each charge that the defect held. A relaxation stops, often at its first step in the second functional, once it is predicted to gain under 4 meV more in the first or 8 meV in the second (16 after its first step), and that gain is counted. One that runs out of steps may have up to 50 meV left. The size correction (after Kumagai and Oba) uses a static permittivity of 9.4 to 13.0 by axis. Of the structures in PBEsol, 48 began from random places, at charges of +1 and −1, and six of these came to no usable end. An earlier best structure at each such charge was also relaxed further in PBEsol, towards a tolerance of 0.2 meV. Where PBEsol left other forms near the best there, the lowest few were relaxed in r²SCAN too. Last, three in PBEsol began from the best structure of a nearby charge. That stage found no clearly lower state that is counted. Since the first supercell's size can decide between close structures, one more of them, at a charge of −1, was relaxed in r²SCAN in a larger one too. No clearly lower state came of that. After all that, two more structures were supplied, since other runs of ours suggested a lower state or a further stable charge. At +1 and 0 there were two that we had reached by relaxations, at this charge or others, from a starting structure with the guest in a host atom's place and that atom beside it. Each was relaxed in r²SCAN in the first supercell and, if it was sound there, in the larger one, which decides. That lowered r²SCAN's own state by 1.11 eV at +1. At 0 it came to no usable end in r²SCAN. Each form that we had reached so was also tried in PBEsol at any nearby charge where it seemed promising, and only the best were supplied.", "The search didn't go past a charge of +1, at which two O are bonded to each other. Such a state can often take a further hole, so a higher charge may be stable.", "But for what was supplied, only its likeliest places and some random ones were calculated, so a lower one may have been missed.", "A guest that takes a host atom's site, and leaves that atom between the others, can count as this defect too, but the search often misses such forms. The values aren't compared with those of the two as separate defects, which may cost less.", "At a charge of +1 it has in effect taken one O's site in the first supercell, so the atom without a site is the host's.", "Only the nearest neighbours are listed, so longer bonds may be left out.", "Every value leaves out spin–orbit coupling, which in r²SCAN narrows the host's gap by 0.02 eV (1%).", "The host was relaxed with its symmetry kept. On a coarser k-mesh that both codes took, VASP's gap with the supercell's PAW files differs from our DFT code's in HSE06 by −0.051 eV (−1.7%), and in DD-RSH-CAM by −0.065 eV (−1.5%). The conduction-band bottom is set by our DFT code's gap, so depths below it from VASP's cells would change by as much against VASP's own.", "DD-RSH-CAM's share of exact exchange comes from the electronic permittivity in r²SCAN, and wasn't made self-consistent. Fitted to the screening in the random-phase approximation on r²SCAN's bands, its inverse range is 1.45 Å⁻¹.", "The search can still miss a lower structure. In 91 settled defects of a random sample, twelve further random starting structures at each charge that they held lowered the least energy at some Fermi level by over 0.1 eV in 11, in r²SCAN's first supercell. The median of those falls was 0.4 eV (17% of the gap), and the largest 1.9 eV. Counting unstable charges too, 27 of 424 states fell by over 0.1 eV. This record's search had one more round than was tested there, and how often that still misses a structure wasn't measured.", "To scale any error here, 0.1 eV is 3.3% of this crystal's gap in HSE06. The tests and other runs of ours that the methods' notes cite mostly used earlier builds of the programs."], "on r²SCAN": ["Aligned by the mean electrostatic potential, HSE06's valence-band top lies 0.96 eV below r²SCAN's, and its conduction-band bottom 0.32 eV above r²SCAN's, whose gap is 1.76 eV with the supercell's settings. Unless it is said below, a deep level stays put while those edges move, so its depth changes by that edge's shift.", "With r²SCAN, VASP also relaxed the states that are stable or nearly so in a larger supercell, of 175 atoms whose images lie 12.8 Å apart, and corrected them likewise. That changed their energies by −0.11 eV at +1, −0.06 eV at 0 with the hole trapped and −0.09 eV at −1. The results include those changes, while the structures are the first cell's. Any other charge takes the change of the nearest one that was repeated without a trapped carrier. Counting from the valence-band top, the first cell alone gave (+1/−1) at 1.55 eV. A still larger cell might move the formation energy by up to as much again, either way.", "The level (+1/−1) takes more than one electron at once (negative U), and there the charge 0 lies 0.52 eV higher with its hole self-trapped (and its self-interaction taken out).", "At a charge of −1, it has 3 Ga at 2.00 Å and 6 O at 2.25 to 2.37 Å. At a charge of +1, it has 1 Zn at 2.14 Å, 3 In at 2.24 to 2.37 Å and 1 O at 2.55 Å, and one O atom has moved 2.4 Å away from it, and two O have formed a bond of 1.48 Å.", "These energies put the crystal 22 meV per atom above its competing phases of other formulas, which is within the functional's error, so it is taken as level with them, which narrows the chemical potentials' range or fixes them. From its element at 0 K, whatever else that would form, it costs 2.84 eV less.", "These further numbers aren't settled. The distortion that traps the hole costs 0.98 eV, so that its light would peak at 1.01 eV.", "With the Fermi level at the valence-band top, the formation energy is 3.19 eV at a charge of 0. By these runs that charge is never stable.", "F₂ and O₂ are taken as no richer than at 1000 K and 1 bar, and all else is at 0 K.", "HSE06 often makes so wide a gap too narrow, by a few tenths of an eV or, in the widest, by over 2 eV, so levels may lie further from one edge or both than is given, and one just inside the true gap may be missed. The edges' error also passes into the formation energies of charged states, and of those with a shallow or localised carrier.", "The chemical potentials rest on energies at 0 K in r²SCAN, by our DFT code, of the elements, the host and any competing phases, each relaxed within its symmetry and searched for lower magnetic states in small cells. Those phases were picked from lists of known and predicted crystals by earlier calculations and learned potentials' estimates, so one may have been missed. Unmeasured cells that seem to be only the host with a little of the guest weren't counted.", "Between the charges +1 and −1 this F's Bader charge changes by only 0.01 e, so the carriers that make that difference probably lie mostly on the host's atoms."], "on HSE06": ["Our DFT code then relaxed the perfect cell and seven of the defect's structures in HSE06, on the same lattice. The perfect cell's atoms moved by up to 0.01 Å, which gained 0.02 eV, and the defect's structures were given the same moves beforehand. The valence-band top and the gap of 3.06 eV are HSE06's by our DFT code for the crystal's own cell, whose atoms were relaxed likewise, but on a k-mesh and with its symmetry kept. That widened the gap by 0.03 eV.", "At each structure's end our DFT code searched for a lower electronic state, with the net spin free. The atoms were held in that search, so it can miss a state that is lower only once they have moved. For the states that count it found none more than 0.03 eV lower.", "At a charge of 0 the defect was also relaxed from the structure and spin that it has in DD-RSH-CAM, which gave the state that counts, whose gain on relaxing is from there. Last, this hybrid relaxed the defect straight from each supplied structure. At +1 that gave the state that counts, whose gain on relaxing is from there. At 0 that came to no usable end.", "With r²SCAN, VASP also relaxed the states that are stable or nearly so in a larger supercell, of 175 atoms whose images lie 12.8 Å apart, and corrected them likewise. That changed their energies by −0.11 eV at +1, −0.06 eV at 0 and −0.09 eV at −1. HSE06 wasn't run in that cell, and its energies at those charges are given the same changes. Any other charge takes the change of the nearest one that was repeated without a trapped carrier. Where its own hole is spread and not trapped, that state takes the change of the one without it.", "As the Fermi level rises through the gap, the defect's charge goes from +1 to −1. (+1/−1) lies 1.74 eV above the valence-band top and 1.32 eV below the conduction-band bottom. It takes more than one electron at once (negative U), and there the charge 0 lies 0.66 eV higher.", "Counting from the valence-band top, the study from r²SCAN's energies, in HSE06's gap of 3.03 eV on r²SCAN's structure, has (+1/−1) at 1.56 eV.", "At a charge of −1, it has 3 Ga at 1.97 Å and 6 O at 2.23 to 2.40 Å. At a charge of +1, it has 1 Zn at 2.15 Å, 3 In at 2.24 to 2.40 Å and 1 O at 2.57 Å, and one O atom has moved 2.5 Å away from it, and two O have formed a bond of 1.44 Å.", "The defect's own relaxation in HSE06 gained 0.07 eV at +1, 0.01 eV at 0 and 0.05 eV at −1.", "HSE06 often makes so wide a gap too narrow, by a few tenths of an eV or, in the widest, by over 2 eV, so levels may lie further from one edge or both than is given, and one just inside the true gap may be missed."], "on DD-RSH-CAM": ["Our DFT code then relaxed the perfect cell and six of the defect's structures in DD-RSH-CAM, on the same lattice. The perfect cell's atoms moved by up to 0.02 Å, which gained 0.06 eV, and the defect's structures were given the same moves beforehand. The valence-band top and the gap of 4.49 eV are DD-RSH-CAM's by our DFT code for the crystal's own cell, whose atoms were relaxed likewise, but on a k-mesh and with its symmetry kept. That widened the gap by 0.06 eV. DD-RSH-CAM's share of exact exchange falls from 100% at short range to 24% at long range, which is the inverse of the crystal's electronic permittivity, and is half way between at 0.3 Å.", "At each structure's end our DFT code searched for a lower electronic state, with the net spin free. The atoms were held in that search, so it can miss a state that is lower only once they have moved. For the states that count it found none more than 0.03 eV lower.", "Last, this hybrid relaxed the defect straight from each supplied structure. At +1 that gave the state that counts, whose gain on relaxing is from there. At 0 that came to no usable end.", "With r²SCAN, VASP also relaxed the states that are stable or nearly so in a larger supercell, of 175 atoms whose images lie 12.8 Å apart, and corrected them likewise. That changed their energies by −0.11 eV at +1, −0.06 eV at 0 and −0.09 eV at −1. DD-RSH-CAM wasn't run in that cell, and its energies at those charges are given the same changes. Any other charge takes the change of the nearest one that was repeated without a trapped carrier. Where its own hole is spread and not trapped, that state takes the change of the one without it.", "As the Fermi level rises through the gap, the defect's charge goes from +1 to −1. (+1/−1) lies 2.86 eV above the valence-band top and 1.63 eV below the conduction-band bottom. It takes more than one electron at once (negative U), and there the charge 0 lies 0.54 eV higher.", "Counting from the valence-band top, the study from r²SCAN's energies, in HSE06's gap of 3.0 eV, has (+1/−1) at 1.56 eV. That puts (+1/−1) 1.47 eV below HSE06's conduction-band bottom.", "At a charge of −1, it has 3 Ga at 1.93 Å and 3 O at 2.21 Å. At a charge of +1, it has 1 Zn at 2.16 Å, 3 In at 2.23 to 2.41 Å and 1 O at 2.59 Å, and one O atom has moved 2.5 Å away from it, and two O have formed a bond of 1.41 Å.", "The defect's own relaxation in DD-RSH-CAM gained 0.17 eV at +1, 0.73 eV at 0 and 0.10 eV at −1.", "In our tests on oxides of Zn, Cd or main-group metals, DD-RSH-CAM's gap was usually wider than the measured one, in nine of them by 0.7 eV on average. So this gap may be too wide, and levels may lie nearer one edge or both than is given."]}, "run_times": ["HSE06 single point, with a search for lower states, in our DFT code (63 atoms): 18 s on one H100.", "HSE06 relaxation, with a search for lower states, in our DFT code, 3 runs (63 to 64 atoms): 13 to 19 s each on one H100.", "HSE06 band edges of the host in our DFT code (7 atoms): 11 s on 16 vCPUs (AMD EPYC).", "HSE06 relaxation of the host's own cell in our DFT code (7 atoms): 36 s on 8 vCPUs (AMD EPYC).", "HSE06 band edges of the host in our DFT code (7 atoms): 19 s on 8 vCPUs (AMD EPYC).", "HSE06 relaxation, with a search for lower states, in our DFT code, 4 runs (64 atoms): 753 to 1,151 s each on 8 vCPUs (Intel Xeon).", "DD-RSH-CAM single point, with a search for lower states, in our DFT code (63 atoms): 24 s on one H100.", "DD-RSH-CAM relaxation, with a search for lower states, in our DFT code, 2 runs (63 atoms): 15 to 16 s each on one H200.", "DD-RSH-CAM band edges of the host in our DFT code (7 atoms): 19 s on 16 vCPUs (AMD EPYC).", "DD-RSH-CAM relaxation of the host's own cell in our DFT code (7 atoms): 60 s on 8 vCPUs (AMD EPYC).", "DD-RSH-CAM band edges of the host in our DFT code (7 atoms): 63 s on 8 vCPUs (Intel Xeon).", "DD-RSH-CAM relaxation, with a search for lower states, in our DFT code, 4 runs (64 atoms): 654 to 4,106 s each on 8 vCPUs (AMD EPYC, Intel Xeon).", "HSE06 relaxation, with a search for lower states, in our DFT code (64 atoms): 17 s on one H200.", "DD-RSH-CAM relaxation, with a search for lower states, in our DFT code, 2 runs (64 atoms): 28 to 30 s each on one H100.", "HSE06 single point of a reference in our DFT code (2 atoms): 5 s on 8 vCPUs (AMD EPYC).", "r²SCAN single point, with a search for lower states, in our DFT code, 3 runs (63 to 64 atoms): 31 to 58 s each on 8 vCPUs (AMD EPYC, AMD EPYC 9755).", "r²SCAN single point of a reference in our DFT code (2 atoms): 5 s on 8 vCPUs (AMD EPYC)."]}